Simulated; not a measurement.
{"formula": "Sr4AlSb4", "space_group": "P4_2/nmc", "property": "orbital make-up of the electronic states", "method": {"name": "r²SCAN+rVV10, with Löwdin's projections of the states", "program": "our DFT code", "known_error": "In our tests on 61 crystals, our DFT code and VASP agreed within 0.05 eV on a centre and 1 point on a share nine times in ten, but another choice of orbitals often changes a share by 10 to 60% of itself, and typically moves a centre by 0.1 eV, or by 0.3 for an early metal's d and 0.7 for a metal's p."}, "notes": ["Our DFT code projects the states on free atoms' orbitals, made orthogonal by Löwdin's method, and our own script averages over energy, so counts and shares are approximate.", "A shell's centre is the mean energy of the middle 80% of its filled states, over all its element's atoms, and its marks are the means around their 10% and 90% points. Its count includes its share of the bonds, so a formally empty shell has one too.", "Energies are from the Fermi level, and states are counted down to −17 eV. A shell may have gaps between its marks, so its centre is a mean and needn't be a level. Weight in a distant band can pull a mark far out, and the centre too.", "Densities of states are of both spins, and are converged to about 5%, except beside narrow peaks and in dips. Those at the Fermi level are averaged over about 0.1 eV, so beside a steep edge they take in its tail.", "The rest of the states lies in shells that aren't named, such as most elements' outer s, or in no orbital, as between the atoms. Most metals' empty p shells aren't projected on, so their neighbours' counts and shares take in part of that weight.", "The empty d shell of Sr is projected on for the shares, and not for the counts.", "The d shell of Sr is wide enough to take in part of the neighbours' states, so its weight at the Fermi level can be too high.", "These states are calculated without spin–orbit coupling, which would split Sb 5p."], "structure": {"origin_choice": 2, "cell": {"a": 9.521, "c": 6.893}, "sites": [["Sr", "8g", 0.25, 0.0157, 0.5538], ["Al", "2a", 0.75, 0.25, 0.75], ["Sb", "8g", 0.25, 0.5134, 0.039]], "relaxed_in": "r²SCAN+rVV10", "starting_structure": "a calculated one from the Alexandria database"}, "values": {"filled_shells": {"Al 3p": {"electrons_per_atom": 2.2, "centre_eV": null, "lower_mark_eV": null, "upper_mark_eV": -1.5}, "Sb 5s": {"electrons_per_atom": 1.7, "centre_eV": -8.38, "lower_mark_eV": -9.2, "upper_mark_eV": -6.0}, "Sb 5p": {"electrons_per_atom": 4.5, "centre_eV": -1.24, "lower_mark_eV": -3.0, "upper_mark_eV": -0.3}}, "states_at_the_fermi_level_per_eV_per_atom": 0.53, "mean_states_per_eV_per_atom_in_ranges_from_the_fermi_level": {"−1.5 to 0 eV": 0.95, "−0.3 to 0 eV": 0.75, "0 to 0.3 eV": 0.34, "0 to 1.5 eV": 0.094}, "shares_at_the_fermi_level_percent": {"Sb 5p": 81, "Sr 4d": 16, "the rest": 2}, "states_at_the_fermi_level_per_eV_per_atom_of_its_element": {"Sr 4d": 0.19, "Al 3p": 0.01, "Sb 5s": 0.005, "Sb 5p": 0.96}}, "ground_state": {"method": "r²SCAN+rVV10", "program": "our DFT code", "energy_above_hull_meV_per_atom": 47, "magnetic_order": "none"}, "notes_on_the_results": {"notes": ["Part of Al 3p lies far down, among the s bands, which pull its lower mark down to −8.3 eV, and can pull its centre too, which comes out at −4.06 eV, so neither is given as a value.", "Within 1.5 eV of the Fermi level the density of states, per eV and atom and averaged over about 0.1 eV, is highest (1.46) at −0.45 eV. It stays above half of that from −0.97 to −0.18 eV. Unaveraged, it is under 0.002, as in a gap or a very light band, from about +0.43 to +0.98 eV."]}, "run_times": {"this_property": ["Our DFT code, r²SCAN+rVV10 single point with density of states, 2 runs (18 atoms, 80 k-points, 490-point k-mesh for the density of states): 51 to 72 s each on 16 vCPUs (Intel Xeon).", "Of these, the runs added for the analysis of the shells (methods run: r²SCAN+rVV10) used 19 vCPU-minutes.", "Of these, the runs added for the analysis of the Fermi level (methods run: r²SCAN+rVV10) used 14 vCPU-minutes.", "A calculation may also rest on runs that weren't added for it."]}}